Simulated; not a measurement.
{"material": "amorphous Ta₆₂Hf₃₈ oxide", "family": "optical oxide films and glasses", "design": {"base": "Ta", "second": "Hf", "second_percent": 38, "third": null, "third_percent": 0, "fourth": null, "fourth_percent": 0}, "nominal_atomic_percent": {"Hf": 11.48, "O": 69.79, "Ta": 18.73}, "method": "One cell of this glass, which learned potentials quenched from the melt and DFT then relaxed. One cell's values scatter about the glass's. Springs kept the hot anions from pairing. So fast a quench leaves more disorder than a real glass has, and the composition may really crystallise or unmix. VASP then calculated the cells in r²SCAN+rVV10 at one k-point, without spin. A cell counts as relaxed if no force is over 0.15 eV/Å. A learned potential proposes how the ions follow a strain or a field, and directions in which it slides are pinned. That can leave one cell's modulus a fifth too high. The moduli are Voigt's averages, an upper bound. Neighbours are counted within 1.32 times the cation's usual distance to its three nearest anions, and their means are over the cations. The mean bond length averages each kind of bond's median. The formation energy is from the elements' crystals and molecules, whose runs had their own cutoff and k-meshes, with no correction. The electrons' responses are plain r²SCAN's. The spectrum is of independent electrons on a finer mesh, with the empty bands raised by HSE06's shift. Tauc's line is fitted where α is 30,000 to 200,000 per cm, and no gap is given where it ends well below the cells' lowest transitions. The index is at 633 nm, from ε∞ in a finite field, with that spectrum's dispersion.", "check_against_measurements": {"summary": "Against measurements on dense films and bulk glasses of oxides and oxynitrides, this method's mean error, and its root-mean-square error in a change, were: density 1% low and 5% (45 cases); Young's modulus 18% low and 21% (29 cases); index 1% high and 3% (34 cases); dielectric constant κ 3% low and 37% (76 cases); Tauc gap 13% low and 23% (31 cases, and 1 with no value). Over amorphous materials of all sorts, they were 1% high and 2% for 50 bond lengths, and 1% high and 13% for 53 coordination numbers. No formation energy or thermal conductivity was compared.", "properties": {"density": {"bar": "met", "least_change_taken_as_resolved": "12%"}, "Young's modulus": {"bar": "missed, with an error in a change of 21% (23% among films), against a bar of 11% and 64% for predicting no change", "least_change_taken_as_resolved": "26%"}, "refractive index": {"bar": "missed, with an error in a change of 4.1% among films, against a bar of 3.5% and 19% for predicting no change", "least_change_taken_as_resolved": "7%"}, "dielectric constant κ": {"bar": "missed, with an error in a change of 37% (45% among films), against a bar of 15% and 90% for predicting no change", "least_change_taken_as_resolved": "57%"}, "Tauc gap": {"bar": "missed, with an error in a change of 23%, against a bar of 9% and 39% for predicting no change", "least_change_taken_as_resolved": "26%"}, "mean bond length": {"bar": "missed, with an error in a change of 2.7% among films, against a bar of 2% and 22% for predicting no change", "least_change_taken_as_resolved": "4%"}, "mean coordination number": {"bar": "missed, with an error in a change of 13% (15% among films), against a bar of 10% and 69% for predicting no change", "least_change_taken_as_resolved": "17%"}}}, "atoms_in_the_cell": {"Hf": 11, "O": 67, "Ta": 18}, "density_g_per_cm3": 8.259, "youngs_modulus_gpa": 116.793, "mean_coordination": 5.897, "mean_bond_length_angstrom": 2.02, "formation_energy_ev_per_atom": -3.255, "bulk_modulus_gpa": 97.017, "shear_modulus_gpa": 44.942, "failures": [], "structure_from_the_learned_potential": {"cubic_cell_side_angstrom": 10.84, "positions_angstrom": {"Hf": [[5.349, 0.913, 1.692], [6.151, 1.64, 8.906], [7.785, 3.008, 0.93], [7.38, 3.25, 3.982], [1.932, 9.53, 0.959], [7.477, 9.489, 7.952], [9.926, 10.741, 10.824], [1.299, 4.864, 8.655], [2.2, 8.694, 8.425], [5.276, 8.709, 10.142], [6.102, 5.99, 1.28]], "O": [[2.335, 0.513, 0.113], [6.843, 7.132, 5.541], [3.962, 7.828, 8.155], [7.082, 9.632, 3.643], [0.836, 7.875, 1.552], [10.463, 1.967, 6.837], [9.064, 8.156, 2.465], [4.139, 1.757, 9.327], [6.84, 9.73, 6.043], [1.025, 4.553, 6.509], [0.132, 0.941, 9.286], [9.395, 0.303, 3.584], [6.187, 1.947, 0.084], [5.311, 2.678, 4.446], [6.928, 1.806, 2.481], [6.993, 7.76, 0.401], [2.516, 10.797, 4.64], [9.242, 6.524, 9.797], [3.256, 5.112, 8.86], [4.124, 7.317, 4.103], [5.944, 10.433, 9.051], [5.086, 0.214, 3.679], [6.583, 5.417, 8.499], [0.615, 2.529, 1.403], [4.613, 5.548, 6.696], [3.601, 1.779, 2.362], [0.811, 2.217, 4.333], [1.062, 4.947, 10.63], [10.144, 3.842, 8.815], [9.244, 2.766, 2.62], [3.137, 2.358, 5.885], [9.475, 10.157, 5.994], [1.752, 4.723, 2.427], [10.244, 5.675, 2.513], [4.365, 5.493, 2.002], [0.418, 9.046, 4.256], [6.399, 7.993, 8.594], [9.047, 1.685, 10.62], [4.349, 9.192, 5.472], [4.929, 6.656, 10.447], [2.917, 9.228, 2.63], [6.3, 7.47, 2.824], [6.637, 4.548, 5.436], [1.77, 2.786, 8.197], [8.062, 0.759, 8.094], [7.752, 1.712, 5.312], [8.862, 9.422, 9.594], [1.708, 6.985, 3.908], [0.912, 6.922, 8.587], [8.298, 10.413, 1.134], [8.798, 5.303, 7.352], [2.6, 10.625, 8.085], [9.073, 8.001, 7.408], [7.031, 4.458, 2.388], [9.784, 7.074, 5.106], [5.478, 2.753, 7.351], [5.613, 9.857, 1.051], [3.197, 8.886, 10.331], [9.314, 4.267, 0.321], [0.261, 9.285, 7.791], [6.953, 4.69, 10.783], [3.454, 4.509, 4.665], [0.269, 10.804, 1.661], [0.493, 9.139, 10.221], [1.796, 8.338, 6.249], [8.949, 4.459, 4.641], [7.784, 3.036, 8.943]], "Ta": [[5.817, 8.33, 4.598], [10.105, 8.019, 9.074], [2.705, 8.798, 4.504], [1.229, 2.785, 6.21], [3.73, 1.336, 4.166], [7.477, 8.913, 1.817], [8.311, 5.8, 5.698], [10.629, 8.634, 6.029], [10.739, 7.39, 3.025], [9.542, 2.015, 8.56], [10.667, 1.532, 2.862], [3.073, 5.663, 3.33], [4.806, 6.153, 8.513], [8.088, 10.822, 4.906], [8.256, 4.913, 9.278], [0.175, 4.368, 1.278], [2.407, 1.205, 9.232], [4.877, 3.829, 5.974]]}}, "structure_relaxed_by_dft": {"cubic_cell_side_angstrom": 10.816, "positions_angstrom": {"Hf": [[5.302, 0.939, 1.686], [6.145, 1.62, 8.874], [7.767, 2.984, 0.915], [7.375, 3.27, 3.966], [1.923, 9.495, 0.971], [7.461, 9.448, 7.931], [9.902, 10.706, 10.799], [1.325, 4.862, 8.638], [2.195, 8.667, 8.415], [5.247, 8.688, 10.11], [6.073, 5.97, 1.271]], "O": [[2.384, 0.504, 0.136], [6.866, 7.117, 5.501], [3.993, 7.872, 8.157], [7.053, 9.622, 3.63], [0.832, 7.837, 1.54], [10.474, 1.965, 6.82], [9.019, 8.145, 2.461], [4.142, 1.747, 9.287], [6.814, 9.702, 6.027], [1.008, 4.575, 6.515], [0.159, 0.949, 9.29], [9.359, 0.335, 3.58], [6.173, 1.924, 0.076], [5.278, 2.748, 4.397], [6.898, 1.832, 2.47], [6.971, 7.746, 0.385], [2.502, 10.766, 4.606], [9.201, 6.515, 9.801], [3.272, 5.125, 8.811], [4.093, 7.26, 4.14], [5.94, 10.383, 9.034], [5.089, 0.266, 3.677], [6.571, 5.37, 8.482], [0.626, 2.503, 1.37], [4.612, 5.577, 6.65], [3.56, 1.789, 2.357], [0.858, 2.232, 4.309], [1.063, 4.924, 10.606], [10.122, 3.824, 8.793], [9.247, 2.776, 2.594], [3.155, 2.322, 5.923], [9.444, 10.139, 5.967], [1.725, 4.705, 2.433], [10.182, 5.653, 2.5], [4.364, 5.433, 2.047], [0.439, 9.036, 4.233], [6.398, 7.932, 8.568], [9.026, 1.674, 10.578], [4.336, 9.19, 5.44], [4.905, 6.629, 10.429], [2.941, 9.17, 2.614], [6.226, 7.484, 2.79], [6.644, 4.554, 5.44], [1.783, 2.808, 8.197], [8.046, 0.73, 8.047], [7.69, 1.731, 5.312], [8.837, 9.4, 9.561], [1.682, 6.96, 3.901], [0.916, 6.915, 8.588], [8.281, 10.412, 1.127], [8.794, 5.285, 7.366], [2.574, 10.604, 8.084], [9.059, 7.958, 7.373], [7.045, 4.483, 2.383], [9.783, 7.062, 5.076], [5.5, 2.742, 7.323], [5.594, 9.856, 1.046], [3.176, 8.845, 10.32], [9.29, 4.241, 0.294], [0.247, 9.269, 7.784], [6.927, 4.66, 10.758], [3.356, 4.465, 4.719], [0.281, 10.765, 1.661], [0.486, 9.123, 10.209], [1.792, 8.311, 6.247], [8.966, 4.424, 4.657], [7.771, 3.003, 8.918]], "Ta": [[5.8, 8.308, 4.581], [10.082, 7.992, 9.057], [2.682, 8.763, 4.488], [1.247, 2.806, 6.195], [3.7, 1.358, 4.171], [7.428, 8.916, 1.798], [8.316, 5.778, 5.702], [10.602, 8.626, 6.012], [10.687, 7.368, 3.016], [9.523, 1.997, 8.535], [10.666, 1.524, 2.854], [3.053, 5.628, 3.359], [4.84, 6.169, 8.473], [8.04, 0.004, 4.898], [8.269, 4.881, 9.278], [0.168, 4.343, 1.282], [2.397, 1.21, 9.228], [4.875, 3.836, 5.965]]}}, "run_times": ["melt and quench on the learned potential PET-MAD-S 1.6 (with VASP's single points, to correct its pressure), 6 runs (96 atoms): 3,017 to 8,851 s each on 4 vCPUs (AMD EPYC, Intel Xeon).", "r²SCAN+rVV10 relaxation in VASP, 6 runs (96 atoms): 338 to 1,571 s each on 16 vCPUs (AMD EPYC, Intel Xeon).", "r²SCAN response to a field in VASP, 4 runs (96 atoms): 864 to 2,220 s each on 16 vCPUs (AMD EPYC, Intel Xeon).", "r²SCAN+rVV10 force constants in VASP, 4 runs (96 atoms): 497 to 602 s each on 16 vCPUs (AMD EPYC, Intel Xeon).", "r²SCAN+rVV10 elastic constants in VASP, 6 runs (96 atoms): 756 to 1,607 s each on 16 vCPUs (AMD EPYC, Intel Xeon).", "HSE06 levels in VASP, 4 runs (96 atoms): 157 to 343 s each on 16 vCPUs (AMD EPYC, Intel Xeon).", "r²SCAN optical spectrum in VASP, 4 runs (96 atoms): 509 to 710 s each on 16 vCPUs (AMD EPYC, Intel Xeon).", "r²SCAN response to a field in VASP (again, by damped steps, as the Born charges had missed their sum rule) (96 atoms): 2,935 s on 16 vCPUs (AMD EPYC)."]}